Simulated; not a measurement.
{"formula": "C16H19N2Sb", "space_group": "P-1", "property": "effective masses", "method": {"name": "r²SCAN+rVV10 without spin–orbit coupling or phonons, as the bare bands' conductivity masses, averaged over each edge's carriers at 300 K", "program": "The DFT code and BoltzTraP2 26.3.1"}, "notes": ["A carrier's mass is the harmonic mean over directions.", "The distance to the next band is the least at one k-point, among the states within 0.1 eV of the edge.", "A density-of-states mass gives the effective density of states at 300 K, and can lie under the conductivity mass where a band isn't parabolic.", "Values are capped at 50 mₑ. A heavier mass is only rough, and the interpolation's noise can make it far too light.", "Coordinates of k are in the reciprocal axes of the conventional cell.", "The remaining notes are on the crystal's structure and ground state.", "In a crystal of molecules, the gap in r²SCAN+rVV10 was typically 35 to 45% narrower than by G₀W₀ in our tests."], "caution": "Some of these results are doubtful; see the notes after them.", "values": {"electron_mass_mₑ": 6.9, "electron_masses_by_direction_mₑ": {"along b": 2.5, "at 9° from the normal to the ab plane": 40, "at 20° from a": "over 50"}, "electron_density_of_states_mass_mₑ": 8.5, "effective_density_of_conduction_states_at_300_K_per_cm3": 6.2e+20, "conduction_bottom_at": "zone-boundary point k = (0, 0, 0.5)", "distance_to_the_next_conduction_band_eV": 0.94, "hole_mass_mₑ": 12, "hole_masses_by_direction_mₑ": {"at 7° from [111]": 5.4, "at 4° from [01−1]": 18, "at 8° from a": "over 50"}, "hole_density_of_states_mass_mₑ": 9.1, "effective_density_of_valence_states_at_300_K_per_cm3": 6.9e+20, "valence_top_at": "zone-boundary point k = (−0.5, 0.5, 0.5)", "distance_to_the_next_valence_band_eV": 0.0}, "structure": {"cell": {"a": 7.868, "b": 9.682, "c": 10.791, "alpha": 101.34, "beta": 110.46, "gamma": 107.15}, "sites": [["N", "2i", 0.065, 0.0796, 0.1293], ["N", "2i", 0.0566, 0.2721, 0.9551], ["H", "2i", 0.0741, 0.8633, 0.4899], ["H", "2i", 0.0993, 0.6504, 0.6654], ["H", "2i", 0.1777, 0.3131, 0.048], ["H", "2i", 0.1807, 0.6004, 0.4381], ["H", "2i", 0.2124, 0.9171, 0.3232], ["H", "2i", 0.2325, 0.1105, 0.838], ["H", "2i", 0.2636, 0.3278, 0.6685], ["H", "2i", 0.3075, 0.5585, 0.162], ["H", "2i", 0.3029, 0.0526, 0.7033], ["H", "2i", 0.3187, 0.9616, 0.8311], ["H", "2i", 0.3471, 0.8392, 0.4364], ["H", "2i", 0.358, 0.7241, 0.9094], ["H", "2i", 0.3614, 0.8303, 0.2769], ["H", "2i", 0.4076, 0.2888, 0.2052], ["H", "2i", 0.4109, 0.6056, 0.6209], ["H", "2i", 0.4554, 0.4897, 0.0979], ["H", "2i", 0.4804, 0.6804, 0.1204], ["H", "2i", 0.5142, 0.3917, 0.5752], ["H", "2i", 0.4679, 0.8022, 0.6937], ["C", "2i", 0.0339, 0.1687, 0.4692], ["C", "2i", 0.0223, 0.8984, 0.673], ["C", "2i", 0.0584, 0.3723, 0.88], ["C", "2i", 0.07, 0.5666, 0.3314], ["C", "2i", 0.0882, 0.5746, 0.7263], ["C", "2i", 0.0882, 0.669, 0.2578], ["C", "2i", 0.1171, 0.1425, 0.2725], ["C", "2i", 0.2248, 0.2743, 0.5588], ["C", "2i", 0.2182, 0.5175, 0.9408], ["C", "2i", 0.231, 0.6151, 0.8624], ["C", "2i", 0.23, 0.0119, 0.7663], ["C", "2i", 0.2601, 0.8214, 0.3263], ["C", "2i", 0.3134, 0.2455, 0.3642], ["C", "2i", 0.3637, 0.3104, 0.5061], ["C", "2i", 0.3728, 0.5637, 0.0875], ["C", "2i", 0.468, 0.2842, 0.3113], ["Sb", "2i", 0.1484, 0.916, 0.0423]], "relaxed_in": "r²SCAN+rVV10", "starting_structure": "a measured one from the Crystallography Open Database"}, "ground_state": {"method": "r²SCAN+rVV10", "program": "dft", "energy_above_hull_meV_per_atom": 140, "magnetic_order": "none"}, "notes_on_the_results": {"notes": ["Electrons, whose edge lies at the zone-boundary point k = (0, 0, 0.5): 2.48 mₑ along b, 40.5 at 9° from the normal to the ab plane and 180 at 20° from a, with a harmonic mean of 6.92. Their density-of-states mass, with all bands and valleys, is 8.46 mₑ. At the edge's own wavevector, the next band lies 0.97 eV higher. Among the states within 0.1 eV of the edge, that vertical distance falls to about 0.94 eV.", "Holes, whose edge lies at the zone-boundary point k = (−0.5, 0.5, 0.5): 5.42 mₑ at 7° from [111], 17.5 at 4° from [01−1] and 58 at 8° from a, with a harmonic mean of 11.6. Their density-of-states mass, with all bands and valleys, is 9.13 mₑ. At the edge's own wavevector, the next band lies 0.12 eV lower. Among the states within 0.1 eV of the edge, that vertical distance falls to zero.", "HSE06 puts the conduction bottom at zone-boundary point k = (0.5, 0, 0), so the electrons' masses may differ from these.", "The remaining notes are on the crystal's structure and ground state.", "Its volume ends 6% smaller than in the measured structure from which it began. The calculation leaves out thermal and zero-point expansion."], "on_the_method": {"known_error": "We have no test on crystals of molecules or on bands as narrow as its electrons' and holes', whose masses depend strongly on the functional, and whose real carriers often hop as small polarons."}}, "run_times": {"this_property": ["r²SCAN+rVV10 single point with band energies, 5 runs (76 atoms, 18 k-points): from 7 s (bands at 1 k-point) to 91 s (bands at 320 k-points) on 16 vCPUs, summing to 4.1 min.", "BoltzTraP2, band interpolation and Boltzmann transport (76 atoms, 3 bands, 309 irreducible k-points): 4 s on 4 vCPUs (AMD EPYC).", "Together these used 66 vCPU-minutes."]}}